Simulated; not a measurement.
{"formula": "Hf2MnCo", "space_group": "P4/mmm", "property": "magnetic moments under pressure", "method": {"name": "r²SCAN, from cells of slightly less and more volume with the shape and atoms relaxed, at 0 K", "program": "dft", "known_error": "In our tests of r²SCAN on three strongly magnetic metals, the net moment's fall with pressure was within 12% of the measured one in two of them, but three times too small in YFe₂, and in 29 crystals whose d ln m/d ln V was 1 or more, another meta-GGA found no magnetic order in half, and typically differed by a factor of two in the rest."}, "notes": ["The values leave out spin–orbit coupling.", "The remaining notes are on the crystal's structure and ground state.", "r²SCAN puts the magnetic metals Cr, Fe and Co too low in energy beside many of their compounds, so one that has been made can seem unstable, most of all where that element is among its competing phases.", "r²SCAN can give a metal moments that are too large, or that the real one lacks, and can choose the wrong order."], "caution": "Some of these results are doubtful; see the notes after them.", "structure": {"cell": {"a": 4.436, "c": 3.163}, "sites": [["Hf", "2e", 0, 0.5, 0.5], ["Mn", "1a", 0, 0, 0], ["Co", "1c", 0.5, 0.5, 0]], "relaxed_in": "r²SCAN", "starting_structure": "a calculated one from the Alexandria database"}, "values": {"log_moment_slope_with_log_volume": null, "hydrostatic_bulk_modulus_GPa": 163}, "ground_state": {"method": "r²SCAN", "program": "dft", "energy_above_hull_meV_per_atom": 97, "magnetic_order": "antiferromagnetic"}, "notes_on_the_results": {"notes": ["With 2% less and more volume (steps of 0.02 in ln V), and the shape and atoms relaxed, in the same magnetic order, the pressure changes by +3.42 and −3.09 GPa, which is a bulk modulus of 163 GPa. Each 1% of volume changes a by 0.34% and c by 0.32%.", "The integral of the spin density's size, which is 0.39 μB per atom, changes by −3.78% when squeezed and by +13.54% when stretched. Those make no single slope, as where the spin state changes. The squeezed side alone gives a d ln m/d ln V of 1.89 and the stretched side 6.77, and neither counts as a result.", "The remaining notes are on the crystal's structure and ground state.", "Another structure of this formula, one from Alexandria in space group P4/mmm too but with its atoms arranged differently, lies 31 meV per atom below the crystal."]}, "run_times": {"this_property": ["r²SCAN relaxation in a fixed cell, 7 runs (16 atoms, 360 k-points, spin-polarised): from 22 s (1 step) to 58 s (3 steps) on 16 vCPUs, summing to 4.8 min."]}}